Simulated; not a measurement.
{"formula": "K3MnH6", "space_group": "Fm-3m", "property": "relaxed structure and formation energy", "method": {"name": "r²SCAN", "program": "dft", "known_error": "On compounds other than oxides and halides in our tests, it missed measured formation enthalpies by 0.06 eV per atom and volumes by 1.6% on average. Its competing phases and elements may have used any of our builds. Put on one zero, their energies agreed within 0.13 meV per atom in nine of ten, but about one magnetic run in fifty ended in another state."}, "notes": ["A learned potential took the relaxation's first steps, and DFT finished it. No distortion of lower symmetry was looked for, except any that an order of spins or orbitals brings, so the crystal may be unstable against one.", "The hull is built from a list of measured and predicted phases of these elements, in the same method. Most of those were relaxed by a learned potential and then loosely by DFT, which in a few left the potential's cell as it was.", "In our tests the cohesive energies of 22 transition metals missed by 0.4 eV per atom on average, and a compound carries its elements' errors in proportion.", "The formation energy leaves out zero-point energy, which matters with so much hydrogen.", "A label such as K1 counts that element's sites, in the structure's order.", "The formation energy is relative to bcc K, antiferromagnetic δ-Mn (lower in r²SCAN than its usual form) and H₂ molecules.", "Our list of phases has no other structure of this formula, so none was compared.", "Its gap is called direct or indirect in the zone of the magnetic cell, which is twice as large as the crystal's primitive cell and folds its bands.", "r²SCAN can choose the wrong magnetic order, or give one to a crystal that really has none."], "caution": "Some of these results are doubtful; see the notes after them.", "structure": {"cell": {"a": 8.344}, "sites": [["K", "4a", 0, 0, 0], ["K", "8c", 0.25, 0.25, 0.25], ["Mn", "4b", 0.5, 0.5, 0.5], ["H", "24e", 0.301, 0, 0]], "relaxed_in": "r²SCAN", "before_relaxation": {"source": "a calculated one from the Alexandria database", "space_group": "Fm-3m", "cell": {"a": 8.344}, "sites": [["K", "4a", 0, 0, 0], ["K", "8c", 0.25, 0.25, 0.25], ["Mn", "4b", 0.5, 0.5, 0.5], ["H", "24e", 0.3005, 0, 0]]}}, "values": {"formation_energy_eV_per_atom": -0.225, "energy_above_hull_meV_per_atom": 9, "cohesive_energy_eV_per_atom": 2.2, "band_gap_eV": 0.73, "gap_is_direct": true, "least_direct_gap_eV": 0.73, "density_g_per_cm3": 2.04, "volume_Å3_per_atom": 14.52, "magnetic_order": "antiferromagnetic", "kind_of_order_is_decided_in_this_method": false, "net_moment_μB_per_formula_unit": 0.0, "dimensions_of_bonding": 3, "is_polar": false, "nearest_neighbours_Å": {"Mn–H": 1.66, "K–H": 2.51}, "neighbours": {"K1": "6 H at 2.51 Å [KH₆ octahedron]", "K2": "12 H at 2.98 Å [distorted KH₁₂ cuboctahedron]", "Mn": "6 H at 1.66 Å [MnH₆ octahedron]", "H": "1 Mn at 1.66 Å and 5 K (1 at 2.51 and 4 at 2.98 Å)"}, "shortest_distances_of_other_pairs_Å": {"K–K": 3.61, "K–Mn": 3.61}, "lowest_mixture_of_other_formulas": [{"formula": "K2MnH6", "space_group": "Fm-3m", "share_of_atoms": 0.45, "formation_energy_eV_per_atom": -0.215, "structure_is_from": "Alexandria"}, {"formula": "K3MnH5", "space_group": "I4/mcm", "share_of_atoms": 0.45, "formation_energy_eV_per_atom": -0.242, "structure_is_from": "the Materials Project"}, {"formula": "KH", "space_group": "Fm-3m", "share_of_atoms": 0.1, "formation_energy_eV_per_atom": -0.292, "structure_is_from": "the Materials Project"}], "energy_above_that_mixture_meV_per_atom": 9}, "notes_on_the_results": {"notes": ["The relaxed crystal is itself among the listed phases, one from Alexandria.", "The magnetic order is undecided, since the lowest states are too close to rank with confidence.", "The gap depends on the order: in r²SCAN and on the same k-points, another state, with a net moment of 2.0 μB per formula unit, has a gap that is 0.27 eV narrower.", "In its magnetic order, a distortion strains the crystal by up to 0.4% and shifts atoms by up to 0.01 Å, which is averaged out in the structure that is given.", "Without a U, the gap in r²SCAN of a compound with moments on an open d shell can be several times too narrow."]}, "run_times": {"relaxation_and_ground_state": ["The learned potential PET-OMat, first guess at the structure, which DFT may not use (10 atoms): 5 s on 4 vCPUs (AMD EPYC).", "r²SCAN single point, 5 runs (10 atoms, spin-polarised): from 10 s (7×7×7 k-mesh, light settings) to 27 s (9×9×9 k-mesh) on 4 vCPUs (Intel Xeon), summing to 80 s.", "r²SCAN single point (20 atoms, 256 k-points, spin-polarised, light settings): 48 s on 16 vCPUs (Intel Xeon).", "r²SCAN relaxation (10 atoms, 7×7×7 k-mesh, spin-polarised, 3 steps): 19 s on 16 vCPUs (Intel Xeon).", "r²SCAN single point, 4 runs (10 atoms, light settings): from 7 s (7×7×7 k-mesh) to 13 s (8×8×8 k-mesh, spin-polarised) on 4 vCPUs (Intel Xeon), summing to 43 s.", "r²SCAN single point, 6 runs (20 atoms, spin-polarised): from 7 s (150 k-points) to 14 s (216 k-points, light settings) on 16 vCPUs (Intel Xeon), summing to 68 s.", "r²SCAN relaxation (20 atoms, 64 k-points, spin-polarised, 4 steps): 11 s on 16 vCPUs (Intel Xeon).", "r²SCAN single point with band energies, 3 runs (20 atoms, 150 k-points, spin-polarised): from 8 s (bands at 7 k-points) to 20 s (bands at 67 k-points) on 16 vCPUs (Intel Xeon), summing to 40 s.", "Together these used 58 vCPU-minutes."]}}